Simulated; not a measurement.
{"formula": "BaPtIrO6", "space_group": "P312", "property": "band gap", "method": {"name": "HSE06, without phonons or spin–orbit coupling", "program": "dft", "known_error": "In our one test on a magnet of a 4d or 5d metal HSE06's gap was about 2 eV wider than the measured one, and in 44 magnetic insulators of 3d metals it missed by 0.7 eV on average."}, "notes": ["Whether the gap is direct is judged in the zone of the magnetic cell, which is twice as large as the crystal's primitive cell and folds its bands.", "Spin–orbit coupling, which is left out, may change this gap.", "The remaining notes are on the crystal's structure and ground state.", "The magnetic orders were compared without spin–orbit coupling, which is strong on Ir, and can change which is lowest.", "r²SCAN can choose the wrong magnetic order, or give one to a crystal that really has none."], "caution": "Some of these results are doubtful; see the notes after them.", "values": {"band_gap_eV": 1.31, "gap_type": "indirect", "least_direct_gap_eV": 1.51, "band_gap_with_spin_orbit_eV": null}, "structure": {"cell": {"a": 5.268, "c": 5.739}, "sites": [["Ba", "1a", 0, 0, 0], ["Pt", "1d", "1/3", "2/3", 0.5], ["Ir", "1f", "2/3", "1/3", 0.5], ["O", "6l", 0.377, 0.0083, 0.6852]], "relaxed_in": "r²SCAN", "starting_structure": "a calculated one from the Alexandria database"}, "ground_state": {"method": "r²SCAN", "program": "dft", "energy_above_hull_meV_per_atom": 17, "band_gap_eV": 0.41, "band_gap_with_spin_orbit_eV": 0.35, "magnetic_order": "antiferromagnetic"}, "notes_on_the_results": {"notes": ["HSE06 can hold up moments and open a false gap in a compound of a 4d or 5d metal that is really a metal, as many ruthenates and molybdates are.", "HSE06 with spin–orbit coupling isn't set up here for magnets. The change that the coupling makes in r²SCAN would leave a gap of 1.26 eV, but what it does to this partly filled shell there needn't hold in HSE06."]}, "run_times": {"this_property": ["HSE06 single point with band energies (18 atoms, 32 k-points, bands at 4 k-points, spin-polarised): 90 s on 16 vCPUs (AMD EPYC)."]}}